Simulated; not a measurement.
{"formula": "CaRhTeO6", "space_group": "P312", "property": "refractive index and optical absorption", "method": {"name": "r²SCAN by independent particles, moved to HSE06's gap, without excitons, local fields, phonons or spin–orbit coupling", "program": "dft", "known_error": "We have no test on magnets, and in our tests on 54 other crystals with direct gaps over 1.2 eV, it missed the refractive index measured below the gap by 3% on average."}, "notes": ["Spin–orbit coupling, which is left out, may change the gap and this spectrum.", "The onsets share the error of HSE06's gap. In our one test on a magnet of a 4d or 5d metal HSE06's gap was about 2 eV wider than the measured one, and in 44 magnetic insulators of 3d metals it missed by 0.7 eV on average.", "The remaining notes are on the crystal's structure and ground state.", "The magnetic orders were compared without spin–orbit coupling, which is strong on Rh, and can change which is lowest.", "r²SCAN can choose the wrong magnetic order, or give one to a crystal that really has none."], "caution": "Some of these results are doubtful; see the notes after them.", "structure": {"cell": {"a": 5.178, "c": 5.021}, "sites": [["Ca", "1a", 0, 0, 0], ["Rh", "1d", "1/3", "2/3", 0.5], ["Te", "1f", "2/3", "1/3", 0.5], ["O", "6l", 0.3694, 0.0073, 0.7133]], "relaxed_in": "r²SCAN", "starting_structure": "a calculated one, made by putting other elements into a structure from the Materials Project or the Crystallography Open Database and relaxing it with the learned potential PET-OMat"}, "values": {"refractive_index_at_long_wavelengths": 2.26, "electronic_permittivity": 5.12, "refractive_index_at_589_nm": 2.11, "refractive_index_at_589_nm_by_polarisation": {"across c": 2.35, "along c": 1.57}, "birefringence_at_long_wavelengths": 0.409, "birefringence_at_589_nm": 1.688, "abbe_number": null, "onset_of_direct_absorption_at_1_per_μm_eV": 1.76, "onset_above_band_gap_eV": 0.09, "onset_of_direct_absorption_at_10_per_μm_eV": 1.86, "direct_absorption_at_589_nm_per_μm": 26, "efficiency_of_an_ideal_solar_cell_0.5_μm_thick_by_direct_absorption_percent": 21.2}, "ground_state": {"method": "r²SCAN", "program": "dft", "energy_above_hull_meV_per_atom": 15, "magnetic_order": "ferromagnetic", "kind_of_order_is_decided_in_this_method": false}, "notes_on_the_results": {"notes": ["Every transition is moved up by 1.43 eV, which makes the least direct gap 1.74 eV, as in HSE06. The band gap in HSE06 is 1.67 eV, and without phonons nothing is absorbed between the two.", "The transition across r²SCAN's least direct gap, at M, is forbidden or nearly so: its Kane energy 2|p|²/m is under 0.01 eV. No transition at that point up to 3.0 eV higher has a mean Kane energy of 1 eV.", "The polarisations' onsets lie close together: their spread, from where one reaches 1 per μm to where all do, is 0.07 eV.", "Up to 9 eV, the mean ε₂, smoothed, has peaks of 5.0 at 2.1 eV, 1.5 at 3.5 eV, 1.7 at 4.9 eV and 6.1 at 6.8 eV.", "Light of 589 nm lies above the direct gap, so the index there is the real part of a complex one, which we haven't tested and which can change fast with the wavelength. The mean index doesn't rise from 656 nm to 486, where it is 2.95 and 1.48, so it has no Abbe number.", "Sunlight (AM1.5G) offers 23.3 mA/cm² above the band gap of 1.67 eV, of which a film 500 nm thick on a mirror, with no reflection at its front, absorbs 16.8 by direct transitions. With only the radiative loss of a perfect absorber with that gap, a film's efficiency would be 21.2%. That is as uncertain as the absorption near the edge.", "The shift exceeds the gap that it corrects, so the strength of the absorption near the edge is uncertain. Where that absorption is strong, the index is uncertain too, even at long wavelengths. In a magnet one shift for all transitions is crude, and those within an ion's own shell, which colour many such crystals, are missing. Its magnetic order, with its orbitals, has less symmetry than the given structure, and so adds to any difference between polarisations. Domains, or warmth, would average that part out. If p, d or f levels of Te form a band edge, spin–orbit coupling mixes them, which can brighten a weak or forbidden transition, though not one that parity forbids.", "The order of its spins splits polarisations that the given structure makes alike, so the spread of the onsets is unsure, and the birefringence may owe something to that order.", "HSE06 can hold up moments and open a false gap in a compound of a 4d or 5d metal that is really a metal, as many ruthenates and molybdates are.", "The remaining notes are on the crystal's structure and ground state.", "The magnetic order is undecided, since the lowest states are too close to rank with confidence.", "A distortion to a lower symmetry strains the crystal by up to 1.2% and shifts atoms by up to 0.05 Å, which is averaged out in the structure that is given.", "Without a U, the gap in r²SCAN of a compound with moments on an open d shell can be several times too narrow."]}, "run_times": {"this_property": ["HSE06 single point with band energies (9 atoms, 4×4×4 k-mesh, bands at 4 k-points, spin-polarised): 45 s on 16 vCPUs (AMD EPYC).", "r²SCAN single point with independent-particle optics, 2 runs (9 atoms, 360 k-points, spin-polarised): 44 s (1 k-point for the optics, 21 empty bands) and 1.9 min (37 empty bands) on 16 vCPUs (AMD EPYC).", "Together these used 54 vCPU-minutes."]}}